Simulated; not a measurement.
{"formula": "Ca4Nb2O9", "space_group": "P1", "property": "relaxed structure and formation energy", "method": {"name": "r²SCAN", "program": "dft", "known_error": "On oxides and halides in our tests, it missed measured formation enthalpies by 0.07 eV per atom and volumes by 1% on average. Its competing phases and elements may have used any of our builds. Put on one zero, their energies agreed within 0.13 meV per atom in nine of ten, but about one magnetic run in fifty ended in another state."}, "notes": ["A learned potential took the relaxation's first steps, and DFT finished it. No distortion of lower symmetry was looked for, except any that an order of spins or orbitals brings, so the crystal may be unstable against one.", "The hull is built from a list of measured and predicted phases of these elements, in the same method. Most of those were relaxed by a learned potential and then loosely by DFT, which in a few left the potential's cell as it was.", "In our tests the cohesive energies of 22 transition metals missed by 0.4 eV per atom on average, and a compound carries its elements' errors in proportion.", "A label such as Ca1 counts that element's sites, in the structure's order.", "The formation energy is relative to fcc Ca, bcc Nb and O₂ molecules.", "In a wide-gap oxide of Ti, V, Nb, Ta, Mo or W, the gap in r²SCAN is typically 0 to 15% below the measured edge of absorption, by our tests."], "caution": "Some of these results are doubtful; see the notes after them.", "structure": {"cell": {"a": 7.99, "b": 9.755, "c": 11.318, "alpha": 72.41, "beta": 88.57, "gamma": 67.22}, "sites": [["Ca", "1a", 0, 0, 0], ["Ca", "1a", 0.0021, 0.0016, 0.5005], ["Ca", "1a", 0.0559, 0.3667, 0.3838], ["Ca", "1a", 0.1301, 0.316, 0.9272], ["Ca", "1a", 0.2255, 0.0132, 0.7352], ["Ca", "1a", 0.2985, 0.9614, 0.2669], ["Ca", "1a", 0.3274, 0.343, 0.6665], ["Ca", "1a", 0.3809, 0.6962, 0.0716], ["Ca", "1a", 0.4679, 0.6488, 0.5947], ["Ca", "1a", 0.5349, 0.3571, 0.4083], ["Ca", "1a", 0.6242, 0.3002, 0.9338], ["Ca", "1a", 0.6722, 0.6622, 0.3375], ["Ca", "1a", 0.7024, 0.0384, 0.7245], ["Ca", "1a", 0.7797, 0.9852, 0.2654], ["Ca", "1a", 0.8768, 0.6755, 0.0753], ["Ca", "1a", 0.9401, 0.6417, 0.6176], ["Nb", "1a", 0.1552, 0.672, 0.3437], ["Nb", "1a", 0.1662, 0.6864, 0.8328], ["Nb", "1a", 0.3243, 0.3414, 0.1566], ["Nb", "1a", 0.4873, 0.016, 0.4933], ["Nb", "1a", 0.5052, 0.998, 0.9979], ["Nb", "1a", 0.6776, 0.661, 0.8392], ["Nb", "1a", 0.8314, 0.3188, 0.1695], ["Nb", "1a", 0.8454, 0.3302, 0.6593], ["O", "1a", 0.0113, 0.7958, 0.4376], ["O", "1a", 0.0176, 0.8755, 0.7147], ["O", "1a", 0.0482, 0.3588, 0.7267], ["O", "1a", 0.0635, 0.3945, 0.1531], ["O", "1a", 0.0899, 0.7538, 0.9758], ["O", "1a", 0.1386, 0.844, 0.1952], ["O", "1a", 0.2219, 0.4641, 0.4646], ["O", "1a", 0.2442, 0.573, 0.7144], ["O", "1a", 0.2688, 0.008, 0.9416], ["O", "1a", 0.308, 0.923, 0.5305], ["O", "1a", 0.3172, 0.4535, 0.985], ["O", "1a", 0.3225, 0.5009, 0.2236], ["O", "1a", 0.3492, 0.1991, 0.3499], ["O", "1a", 0.3628, 0.1485, 0.11], ["O", "1a", 0.3831, 0.7333, 0.8356], ["O", "1a", 0.3961, 0.6618, 0.3913], ["O", "1a", 0.4123, 0.1112, 0.6262], ["O", "1a", 0.4576, 0.1934, 0.8636], ["O", "1a", 0.5291, 0.8193, 0.1443], ["O", "1a", 0.5876, 0.8922, 0.3823], ["O", "1a", 0.6018, 0.3456, 0.6107], ["O", "1a", 0.6184, 0.2665, 0.1735], ["O", "1a", 0.6407, 0.8582, 0.9002], ["O", "1a", 0.6505, 0.7997, 0.6687], ["O", "1a", 0.6792, 0.497, 0.7837], ["O", "1a", 0.6875, 0.5482, 0.0223], ["O", "1a", 0.6962, 0.0741, 0.4899], ["O", "1a", 0.7271, 0.0044, 0.0607], ["O", "1a", 0.7562, 0.4311, 0.2901], ["O", "1a", 0.7762, 0.5409, 0.5396], ["O", "1a", 0.8571, 0.1588, 0.806], ["O", "1a", 0.9127, 0.2455, 0.0298], ["O", "1a", 0.9413, 0.6056, 0.8548], ["O", "1a", 0.9487, 0.6474, 0.2752], ["O", "1a", 0.984, 0.1286, 0.2885], ["O", "1a", 0.9886, 0.2083, 0.5643]], "relaxed_in": "r²SCAN", "before_relaxation": {"source": "a calculated one from the Materials Project", "space_group": "P1", "cell": {"a": 8.097, "b": 9.866, "c": 11.425, "alpha": 72.68, "beta": 88.56, "gamma": 67.15}, "sites": [["Ca", "1a", 0, 0, 0], ["Ca", "1a", 0.0021, 0.0026, 0.4994], ["Ca", "1a", 0.0532, 0.3701, 0.3841], ["Ca", "1a", 0.1304, 0.314, 0.9272], ["Ca", "1a", 0.2276, 0.0135, 0.7348], ["Ca", "1a", 0.298, 0.9633, 0.2656], ["Ca", "1a", 0.3294, 0.3418, 0.667], ["Ca", "1a", 0.381, 0.6952, 0.0711], ["Ca", "1a", 0.4684, 0.6506, 0.5942], ["Ca", "1a", 0.5343, 0.3588, 0.407], ["Ca", "1a", 0.6247, 0.3015, 0.9331], ["Ca", "1a", 0.6704, 0.6644, 0.3358], ["Ca", "1a", 0.7029, 0.0364, 0.7235], ["Ca", "1a", 0.7777, 0.9871, 0.2655], ["Ca", "1a", 0.8759, 0.6772, 0.0744], ["Ca", "1a", 0.9426, 0.6391, 0.6156], ["Nb", "1a", 0.1541, 0.6726, 0.3435], ["Nb", "1a", 0.1673, 0.6886, 0.8304], ["Nb", "1a", 0.321, 0.3437, 0.1551], ["Nb", "1a", 0.4856, 0.019, 0.4909], ["Nb", "1a", 0.5058, 0.998, 0.9972], ["Nb", "1a", 0.6813, 0.6601, 0.8378], ["Nb", "1a", 0.8296, 0.3189, 0.1695], ["Nb", "1a", 0.8468, 0.3298, 0.6587], ["O", "1a", 0.0089, 0.7978, 0.4372], ["O", "1a", 0.0166, 0.8777, 0.713], ["O", "1a", 0.05, 0.3575, 0.727], ["O", "1a", 0.0619, 0.3977, 0.1523], ["O", "1a", 0.0887, 0.7539, 0.9757], ["O", "1a", 0.1416, 0.844, 0.1947], ["O", "1a", 0.2191, 0.4656, 0.4663], ["O", "1a", 0.2441, 0.5734, 0.712], ["O", "1a", 0.2665, 0.0113, 0.94], ["O", "1a", 0.3079, 0.9232, 0.5279], ["O", "1a", 0.3181, 0.4541, 0.9841], ["O", "1a", 0.3242, 0.5021, 0.2239], ["O", "1a", 0.3457, 0.2028, 0.351], ["O", "1a", 0.3617, 0.1489, 0.1109], ["O", "1a", 0.3817, 0.7355, 0.8333], ["O", "1a", 0.3972, 0.6601, 0.3924], ["O", "1a", 0.4145, 0.1089, 0.6288], ["O", "1a", 0.4587, 0.195, 0.8642], ["O", "1a", 0.5268, 0.8188, 0.1431], ["O", "1a", 0.5858, 0.8952, 0.3781], ["O", "1a", 0.602, 0.3454, 0.6092], ["O", "1a", 0.6188, 0.2664, 0.1734], ["O", "1a", 0.6414, 0.8591, 0.8983], ["O", "1a", 0.653, 0.7974, 0.6666], ["O", "1a", 0.6776, 0.496, 0.7824], ["O", "1a", 0.6862, 0.5497, 0.0213], ["O", "1a", 0.6962, 0.0757, 0.4881], ["O", "1a", 0.7291, 0.0015, 0.0623], ["O", "1a", 0.7558, 0.4324, 0.2907], ["O", "1a", 0.7777, 0.54, 0.5373], ["O", "1a", 0.8544, 0.1589, 0.8058], ["O", "1a", 0.9129, 0.2461, 0.0281], ["O", "1a", 0.9427, 0.6039, 0.8532], ["O", "1a", 0.9477, 0.6484, 0.274], ["O", "1a", 0.9844, 0.1288, 0.2879], ["O", "1a", 0.9914, 0.2073, 0.5636]]}}, "values": {"formation_energy_eV_per_atom": -3.221, "energy_above_hull_meV_per_atom": 23, "cohesive_energy_eV_per_atom": 6.34, "band_gap_eV": 3.04, "density_g_per_cm3": 4.22, "volume_Å3_per_atom": 12.85, "magnetic_order": "none", "dimensions_of_bonding": 3, "is_polar": true, "nearest_neighbours_Å": {"Nb–O": 1.87, "Ca–O": 2.23}, "neighbours": {"Ca1, Ca2, Ca7 and Ca12": "6 O at 2.24 to 2.35 Å [CaO₆ octahedron, angles 80 to 101°]", "Ca3": "9 O (6 at 2.25 to 2.54 and 3 at 3.08 to 3.17 Å) [1 more O at 3.55 Å]", "Ca4, Ca8, Ca10, Ca13 and Ca15": "8 O at 2.25 to 3.03 Å [more O from 3.27 Å]", "Ca5 and Ca14": "8 O at 2.23 to 3.08 Å [more O from 3.35 Å]", "Ca6": "8 O at 2.31 to 2.91 Å", "Ca9": "8 O (7 at 2.34 to 2.73 and 1 at 3.07 Å) [1 more O at 3.24 Å]", "Ca11": "7 O at 2.26 to 2.63 Å [1 more O at 3.09 Å]", "Ca16": "8 O (6 at 2.24 to 2.60 and 2 at 3.07 to 3.11 Å) [1 more O at 3.22 Å]", "Nb1, Nb4 and Nb8": "6 O (5 at 1.88 to 1.97 and 1 at 2.36 to 2.45 Å) [NbO₆ octahedron, uneven bonds, angles 78 to 100°]", "Nb2 and Nb7": "6 O (4 at 1.87 to 1.96 and 2 at 2.21 to 2.28 Å) [NbO₆ octahedron, uneven bonds, angles 81 to 97°]", "Nb3, Nb5 and Nb6": "6 O at 1.88 to 2.20 Å [NbO₆ octahedron, uneven bonds, angles 84 to 98°]", "O1, O5, O8, O17, O20, O29, O32 and O36": "1 Nb at 1.88 to 1.96 Å and 3 Ca at 2.23 to 2.47 Å", "O2, O3, O7, O27, O30, O31, O34 and O35": "1 Nb at 1.87 to 1.97 Å and 4 Ca (3 at 2.24 to 2.59 and 1 at 2.91 to 3.11 Å)", "O4 and O11": "2 Nb (1 at 1.91 to 1.94 and 1 at 2.23 to 2.28 Å) and 3 Ca (2 at 2.44 to 2.57 and 1 at 2.86 to 3.03 Å)", "O6 and O19": "1 Nb at 1.95 to 1.96 Å and 4 Ca at 2.28 to 2.87 Å", "O9, O10, O16, O18, O21 and O28": "1 Nb at 1.95 to 1.97 Å and 4 Ca (2 at 2.25 to 2.35 and 2 at 2.60 to 2.91 Å)", "O12 and O25": "2 Nb (1 at 1.88 to 1.92 and 1 at 2.44 to 2.45 Å) and 2 Ca at 2.33 to 2.44 Å", "O13": "2 Nb at 1.96 and 2.17 Å and 3 Ca (1 at 2.38, 1 at 2.73 and 1 at 2.91 Å)", "O14, O23 and O26": "2 Nb at 1.99 to 2.23 Å and 2 Ca at 2.34 to 2.49 Å", "O15 and O22": "2 Nb at 1.95 to 2.18 Å (149 to 150° apart) and 3 Ca (2 at 2.42 to 2.63 and 1 at 3.03 to 3.07 Å)", "O24": "2 Nb at 1.95 and 2.36 Å and 3 Ca (1 at 2.40, 1 at 2.73 and 1 at 2.76 Å)", "O33": "2 Nb at 1.96 and 2.21 Å (148° apart) and 3 Ca (1 at 2.51, 1 at 2.60 and 1 at 2.77 Å)"}, "shortest_distances_of_other_pairs_Å": {"Ca–Ca": 3.17, "Ca–Nb": 3.18, "Nb–Nb": 3.98}, "lowest_mixture_of_other_formulas": [{"formula": "Ca2Nb2O7", "space_group": "P2_1", "share_of_atoms": 0.733, "formation_energy_eV_per_atom": -3.2, "structure_is_from": "the Materials Project"}, {"formula": "CaO", "space_group": "Fm-3m", "share_of_atoms": 0.267, "formation_energy_eV_per_atom": -3.219, "structure_is_from": "the Materials Project"}], "energy_above_that_mixture_meV_per_atom": -16}, "notes_on_the_results": {"notes": ["Through its 6 to 9 O, each Ca shares faces with 0 to 2 Ca and 0 to 3 Nb, edges with 3 to 6 Ca and 0 to 4 Nb, and corners with 2 to 9 Ca and 1 to 6 Nb. Through its 6 O, each Nb shares faces with 1 to 3 Ca, edges with 3 to 5 Ca, and corners with 2 to 7 Ca and 1 to 6 Nb (Nb–O–Nb 142 to 154°).", "The crystal lies 23 meV per atom above another structure of this formula, one from the Materials Project in space group P2_1/c. That structure has a formation energy of −3.243 eV per atom and 12.8 Å³ per atom, and is listed with 60 atoms in its primitive cell. On its own mesh of k-points, that structure's gap is 3.9 eV in r²SCAN.", "No moments survive from a start with parallel spins.", "Whether the band gap is direct is left open, since the calculated cell is nearly 3 copies of a smaller one, whose bands it folds together."]}, "run_times": {"relaxation_and_ground_state": ["The learned potential PET-MAD, first guess at the structure, which DFT may not use (60 atoms): 30 s on 4 vCPUs (AMD EPYC).", "r²SCAN single point (60 atoms, 18 k-points, spin-polarised): 46 s on 16 vCPUs (AMD EPYC).", "r²SCAN relaxation, 2 runs (60 atoms): 64 s (18 k-points, 8 steps) and 71 s (60 k-points, 2 steps) on 16 vCPUs (AMD EPYC).", "r²SCAN single point with band energies, 3 runs (60 atoms, 18 k-points): from 33 s (bands at 15 k-points) to 69 s (bands at 69 k-points) on 16 vCPUs (AMD EPYC), summing to 2.5 min.", "Together these used 91 vCPU-minutes."]}}